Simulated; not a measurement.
{"formula": "Sc2Mg", "space_group": "I4/mmm", "property": "relaxed structure and formation energy", "method": {"name": "r²SCAN", "program": "dft", "known_error": "On alloys and other crystals with few anions or none in our tests, it missed measured formation enthalpies by 0.05 eV per atom and volumes by 1.5% on average. Its competing phases and elements may have used any of our builds. Put on one zero, their energies agreed within 0.13 meV per atom in nine of ten, but about one magnetic run in fifty ended in another state."}, "notes": ["A learned potential took the relaxation's first steps, and DFT finished it. No distortion of lower symmetry was looked for, except any that an order of spins or orbitals brings, so the crystal may be unstable against one.", "The hull is built from a list of measured and predicted phases of these elements, in the same method. Most of those were relaxed by a learned potential and then loosely by DFT, which in a few left the potential's cell as it was.", "In our tests the cohesive energies of 22 transition metals missed by 0.4 eV per atom on average, and a compound carries its elements' errors in proportion.", "The states at the Fermi level are averaged over about 0.1 eV.", "The formation energy is relative to hcp Sc (ferromagnetic in r²SCAN, unlike the real metal; the moments lower that metal by about 40 meV per Sc atom) and hcp Mg.", "r²SCAN can give a metal moments that are too large, or that the real one lacks, and can choose the wrong order."], "structure": {"cell": {"a": 3.318, "c": 13.139}, "sites": [["Sc", "4e", 0, 0, 0.3334], ["Mg", "2a", 0, 0, 0]], "relaxed_in": "r²SCAN", "before_relaxation": {"source": "a calculated one from the Alexandria database", "space_group": "I4/mmm", "cell": {"a": 3.283, "c": 13.346}, "sites": [["Sc", "4e", 0, 0, 0.3326], ["Mg", "2a", 0, 0, 0]]}}, "values": {"formation_energy_eV_per_atom": -0.032, "energy_above_hull_meV_per_atom": 0, "cohesive_energy_eV_per_atom": 3.29, "band_gap_eV": 0.0, "states_at_fermi_level_per_eV_per_atom": 0.54, "unenhanced_sommerfeld_coefficient_mJ_per_K2_per_mol_of_atoms": 1.26, "density_g_per_cm3": 2.62, "volume_Å3_per_atom": 24.1, "magnetic_order": "ferromagnetic", "kind_of_order_is_decided_in_this_method": true, "net_moment_μB_per_formula_unit": 1.13, "dimensions_of_bonding": 3, "is_polar": false, "nearest_neighbours_Å": {"Sc–Mg": 3.21}, "neighbours": {"Sc": "4 Mg at 3.21 Å and 8 Sc (4 at 3.21 and 4 at 3.32 Å) [cuboctahedron]", "Mg": "8 Sc at 3.21 Å and 4 Mg at 3.32 Å [cuboctahedron]"}, "lowest_mixture_of_other_formulas": [{"formula": "Sc4Mg3", "space_group": "I4/mmm", "share_of_atoms": 0.778, "formation_energy_eV_per_atom": -0.036, "structure_is_from": "Alexandria"}, {"formula": "Sc", "share_of_atoms": 0.222}], "energy_above_that_mixture_meV_per_atom": -4}, "notes_on_the_results": {"notes": ["Another structure of this formula, one from the Materials Project in space group Cmcm, lies 10 meV per atom above the crystal."]}, "run_times": {"relaxation_and_ground_state": ["The learned potential PET-MAD, first guess at the structure, which DFT may not use (3 atoms): 16 s on 4 vCPUs (AMD EPYC).", "r²SCAN single point, 9 runs: from 5 s (3 atoms, 576 k-points, light settings) to 15 s (6 atoms, 288 k-points, spin-polarised, light settings) on 4 vCPUs (AMD EPYC), summing to 87 s.", "r²SCAN single point, 2 runs (spin-polarised): 8 s (12 atoms, 144 k-points, light settings) and 16 s (6 atoms, 1,600 k-points) on 16 vCPUs (AMD EPYC).", "r²SCAN relaxation (3 atoms, 512 k-points, spin-polarised, 6 steps): 16 s on 4 vCPUs (AMD EPYC).", "r²SCAN relaxation, 2 runs (3 atoms, spin-polarised, 6 steps): 15 s (3,087 k-points) and 20 s (3,200 k-points) on 16 vCPUs (AMD EPYC).", "r²SCAN single point (3 atoms, 576 k-points, spin-polarised, light settings): 28 s on 4 vCPUs (AMD EPYC).", "r²SCAN single point with band energies (3 atoms, 3,200 k-points, bands at 283 k-points, spin-polarised): 9 s on 16 vCPUs (AMD EPYC).", "Together these used 28 vCPU-minutes."]}}